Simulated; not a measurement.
{"formula": "HoVO4", "space_group": "I4_1/amd", "property": "infrared spectrum", "method": {"name": "r²SCAN, from the harmonic vibrations at Γ and the Born charges", "program": "our DFT code", "known_error": "In our tests of r²SCAN on 200 measured infrared and Raman lines of 41 crystals, half of the frequencies were within 1.6% and nine in ten within 7%, soft ones worst, but no intensity was compared with a measurement; none of those tests used our PAW files with 4f in the core."}, "notes": ["By symmetry, the optical modes are 2A1g + 4B1g + B2g + 5Eg, seen in Raman spectra alone; 3A2u + 4Eu, seen in infrared spectra alone; and A1u + A2g + B1u + 2B2u, seen in neither.", "Only a few kinds of bond are examined in naming a mode's motion, so it may also stretch others.", "The lines are at their harmonic, transverse frequencies. Stability away from Γ wasn't calculated. Intensities are areas, averaged over directions and for a mole of the formula as it's written. A relative one has the largest as 100, and is null where symmetry forbids the line. Brackets give the direction of the field that is absorbed. Only the main shares of the kinetic energy are given.", "The remaining notes are on the crystal's structure and ground state.", "Ho is calculated as trivalent, with its 4f electrons held in the core, so their moment and levels are left out. Its PAW file is pslibrary's, regenerated with an added f projector that was set by agreement with VASP.", "The gap in r²SCAN is usually too narrow, but the 4f levels that are left out, above all Pr's and Tb's, can really lie inside a wide gap, and make the real one narrower still."], "caution": "The crystal's structure or ground state is in some doubt; see the notes after the results.", "values": {"infrared_active_lines": 7, "strongest_line_cm-1": 797, "its_intensity_km_per_mol": 2804, "total_intensity_km_per_mol": 5555, "highest_polar_longitudinal_frequency_cm-1": 972, "lines": [{"frequency_cm-1": 94, "symmetry": "B1u", "relative_intensity": null, "raman_active": false, "kinetic_energy": "O 100%", "motion": "turns VO₄ groups"}, {"frequency_cm-1": 114, "symmetry": "Eg", "relative_intensity": null, "raman_active": true, "kinetic_energy": "Ho 83%"}, {"frequency_cm-1": 123, "symmetry": "B1g", "relative_intensity": null, "raman_active": true, "kinetic_energy": "Ho 95%"}, {"frequency_cm-1": 160, "symmetry": "Eg", "relative_intensity": null, "raman_active": true, "kinetic_energy": "O 80%"}, {"frequency_cm-1": 180, "symmetry": "Eu (⊥ c)", "relative_intensity": 12, "raman_active": false, "kinetic_energy": "O 35%, Ho 34%, V 31%"}, {"frequency_cm-1": 183, "symmetry": "A2g", "relative_intensity": null, "raman_active": false, "kinetic_energy": "O 100%", "motion": "turns VO₄ groups"}, {"frequency_cm-1": 205, "symmetry": "A2u (∥ c)", "relative_intensity": 20, "raman_active": false, "kinetic_energy": "O 49%, Ho 39%", "motion": "shifts VO₄ groups"}, {"frequency_cm-1": 250, "symmetry": "Eg", "relative_intensity": null, "raman_active": true, "kinetic_energy": "O 55%, V 33%", "motion": "stretches Ho–O"}, {"frequency_cm-1": 255, "symmetry": "Eu (⊥ c)", "relative_intensity": 5, "raman_active": false, "kinetic_energy": "O 93%", "motion": "stretches Ho–O"}, {"frequency_cm-1": 265, "symmetry": "B1g", "relative_intensity": null, "raman_active": true, "kinetic_energy": "O 52%, V 44%", "motion": "shifts VO₄ groups"}, {"frequency_cm-1": 266, "symmetry": "B2g", "relative_intensity": null, "raman_active": true, "kinetic_energy": "O 100%", "motion": "bends VO₄ groups"}, {"frequency_cm-1": 313, "symmetry": "Eu (⊥ c)", "relative_intensity": 0, "raman_active": false, "kinetic_energy": "O 81%, V 19%", "motion": "bends VO₄ groups"}, {"frequency_cm-1": 352, "symmetry": "A1u", "relative_intensity": null, "raman_active": false, "kinetic_energy": "O 100%", "motion": "bends VO₄ groups"}, {"frequency_cm-1": 385, "symmetry": "A1g", "relative_intensity": null, "raman_active": true, "kinetic_energy": "O 100%", "motion": "bends VO₄ groups"}, {"frequency_cm-1": 395, "symmetry": "Eg", "relative_intensity": null, "raman_active": true, "kinetic_energy": "O 87%", "motion": "bends VO₄ groups"}, {"frequency_cm-1": 454, "symmetry": "A2u (∥ c)", "relative_intensity": 2, "raman_active": false, "kinetic_energy": "O 66%, V 32%", "motion": "bends VO₄ groups"}, {"frequency_cm-1": 460, "symmetry": "B2u", "relative_intensity": null, "raman_active": false, "kinetic_energy": "O 100%", "motion": "bends VO₄ groups"}, {"frequency_cm-1": 493, "symmetry": "B1g", "relative_intensity": null, "raman_active": true, "kinetic_energy": "O 78%, V 22%", "motion": "bends VO₄ groups"}, {"frequency_cm-1": 797, "symmetry": "Eu (⊥ c)", "relative_intensity": 100, "raman_active": false, "kinetic_energy": "O 68%, V 32%", "motion": "stretches V–O antisymmetrically"}, {"frequency_cm-1": 826, "symmetry": "A2u (∥ c)", "relative_intensity": 59, "raman_active": false, "kinetic_energy": "O 63%, V 37%", "motion": "stretches V–O antisymmetrically"}, {"frequency_cm-1": 839, "symmetry": "B1g", "relative_intensity": null, "raman_active": true, "kinetic_energy": "O 69%, V 31%", "motion": "stretches V–O antisymmetrically"}, {"frequency_cm-1": 852, "symmetry": "Eg", "relative_intensity": null, "raman_active": true, "kinetic_energy": "O 71%, V 29%", "motion": "stretches V–O antisymmetrically"}, {"frequency_cm-1": 903, "symmetry": "B2u", "relative_intensity": null, "raman_active": false, "kinetic_energy": "O 100%", "motion": "stretches V–O symmetrically"}, {"frequency_cm-1": 921, "symmetry": "A1g", "relative_intensity": null, "raman_active": true, "kinetic_energy": "O 100%", "motion": "stretches V–O symmetrically"}]}, "structure": {"origin_choice": 2, "cell": {"a": 7.09, "c": 6.25}, "sites": [["Ho", "4a", 0, 0.75, 0.125], ["V", "4b", 0, 0.25, 0.375], ["O", "16h", 0, 0.0653, 0.2001]], "relaxed_in": "r²SCAN", "starting_structure": "a measured one from the Crystallography Open Database"}, "measured": ["The measured highest Raman-active phonon that isn't an LO mode is 891 cm⁻¹, the highest Raman-active mode, at room temperature, by Raman scattering (quoted by Barros de Oliveira, thesis, 2012).", "A measured frequency includes anharmonicity, which a harmonic one leaves out, and a mode that the measurement doesn't see can lie higher."], "ground_state": {"method": "r²SCAN", "program": "our DFT code", "energy_above_hull_meV_per_atom": 0, "magnetic_order_without_4f_moments": "none"}, "notes_on_the_results": {"notes": ["The Born charges, as means over directions and each element's atoms, are 4.39 for Ho, 3.82 for V and −2.05 for O. A line's dipole needn't follow from the mean Born charges, since their principal values run from −3.87 to −0.81 for O.", "The remaining notes are on the crystal's structure and ground state.", "Only estimates put some other structures of this formula higher, so one may still be lower. They rest partly on a stored DFT result in our DFT code's r²SCAN+rVV10, shifted by a fit to the scale of our DFT code's r²SCAN, and partly on structures that a learned potential relaxed, and DFT didn't."]}, "run_times": {"this_property": ["Our DFT code, r²SCAN DFPT Γ-point phonons, permittivity and Born charges with their ground state (12 atoms, 4×4×4 k-mesh): 1.8 min on 16 vCPUs (AMD EPYC)."]}}